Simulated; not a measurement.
{"formula": "CaCuSn2", "space_group": "Immm", "property": "orbital make-up of the electronic states", "method": {"name": "r²SCAN, with Löwdin's projections of the states", "program": "our DFT code", "known_error": "In our tests on 61 crystals, our DFT code and VASP agreed within 0.05 eV on a centre and 1 point on a share nine times in ten, but another choice of orbitals often changes a share by 10 to 60% of itself, and typically moves a centre by 0.1 eV, or by 0.3 for an early metal's d and 0.7 for a metal's p."}, "notes": ["Our DFT code projects the states on free atoms' orbitals, made orthogonal by Löwdin's method, and our own script averages over energy, so counts and shares are approximate.", "A shell's centre is the mean energy of the middle 80% of its filled states, over all its element's atoms, and its marks are the means around their 10% and 90% points. Its count includes its share of the bonds, so a formally empty shell has one too.", "Energies are from the Fermi level, and states are counted down to −12 eV, or −17 for Sn 5s and Sn 5p. A shell may have gaps between its marks, so its centre is a mean and needn't be a level. Weight in a distant band can pull a mark far out, and the centre too.", "Densities of states are of both spins, and are converged to about 5%, except beside narrow peaks and in dips. Those at the Fermi level are averaged over about 0.1 eV, so beside a steep edge they take in its tail.", "The rest of the states lies in shells that aren't named, such as most elements' outer s, or in no orbital, as between the atoms. Most metals' empty p shells aren't projected on, so their neighbours' counts and shares take in part of that weight.", "The empty d shell of Ca is projected on for the shares, and not for the counts.", "The d shell of Ca is wide enough to take in part of the neighbours' states, so its weight at the Fermi level can be too high.", "These states are calculated without spin–orbit coupling, which would split Sn 5p."], "caution": "The crystal's structure or ground state is in some doubt; see the notes after the results.", "structure": {"cell": {"a": 4.519, "b": 9.324, "c": 17.935}, "sites": [["Ca", "4g", 0, 0.2337, 0], ["Ca", "4i", 0, 0, 0.1998], ["Cu", "8l", 0, 0.2568, 0.3554], ["Sn", "4i", 0, 0, 0.4179], ["Sn", "4j", 0.5, 0, 0.0771], ["Sn", "8l", 0, 0.3401, 0.1956]], "relaxed_in": "r²SCAN", "starting_structure": "a calculated one from the Alexandria database"}, "values": {"filled_shells": {"Cu 3d": {"electrons_per_atom": 9.7, "centre_eV": -3.49, "lower_mark_eV": -4.1, "upper_mark_eV": -2.7}, "Sn 5s": {"electrons_per_atom": 1.6, "centre_eV": -7.41, "lower_mark_eV": -9.8, "upper_mark_eV": -2.4}, "Sn 5p": {"electrons_per_atom": 3.2, "centre_eV": -2.79, "lower_mark_eV": -6.4, "upper_mark_eV": -0.7}}, "states_at_the_fermi_level_per_eV_per_atom": 0.29, "mean_states_per_eV_per_atom_in_ranges_from_the_fermi_level": {"−1.5 to 0 eV": 0.41, "−0.3 to 0 eV": 0.29, "0 to 0.3 eV": 0.3, "0 to 1.5 eV": 0.34}, "shares_at_the_fermi_level_percent": {"Sn 5p": 55, "Ca 3d": 21, "Sn 5s": 9, "Cu 3d": 7, "the rest": 9}, "states_at_the_fermi_level_per_eV_per_atom_of_its_element": {"Ca 3d": 0.24, "Cu 3d": 0.074, "Sn 5s": 0.049, "Sn 5p": 0.31}}, "ground_state": {"method": "r²SCAN", "program": "our DFT code", "energy_above_hull_meV_per_atom": 38, "magnetic_order": "none"}, "notes_on_the_results": {"notes": ["Within 1.5 eV of the Fermi level the density of states, per eV and atom and averaged over about 0.1 eV, is highest (0.54) at the lower end of that range. Within 1.5 eV of the Fermi level it is lowest (0.27) at −0.10 eV.", "The remaining notes are on the crystal's structure and ground state.", "Another structure of this formula, one built by analogy with a form of SrCuSn₂, in space group Cmcm, lies 19 meV per atom below the crystal."]}, "run_times": {"this_property": ["Our DFT code, r²SCAN single point with density of states, 2 runs (16 atoms, 8×8×8 k-mesh, 15×15×15 k-mesh for the density of states): 95 s to 4.1 min each on 16 vCPUs.", "Of these, the runs added for the analysis of the shells (methods run: r²SCAN) used 25 vCPU-minutes.", "Of these, the runs added for the analysis of the Fermi level (methods run: r²SCAN) used 65 vCPU-minutes.", "A calculation may also rest on runs that weren't added for it."]}}